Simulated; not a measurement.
{"formula": "FeGeF4", "space_group": "C2/c", "property": "magnetic ordering temperature, exchange couplings and magnons", "method": {"name": "r²SCAN+U+rVV10 (U = 2.5 eV on Fe) fit to collinear orders' energies, with a classical Monte Carlo", "program": "The DFT code and UppASD 6.0.2", "known_error": "On oxides and fluorides with a U it was mostly too low, and came within a quarter of the measured ordering temperature for 7 of 9 in our first test but only 1 of 11 in a second, where it gave 0.1 to 2 times the measured one, and it was far too high for a ferromagnetic iodide."}, "notes": ["The couplings are from the energies of collinear orders, with the relaxed crystal held. 14 runs were made, in cells of up to 24 atoms. The k-meshes have 30 to 60 points.", "The Curie–Weiss temperature is much rougher than an ordering temperature, and can have the wrong sign where couplings compete.", "A coupling's neighbours are the number of such pairs that an atom of its first site has, on average.", "With the same couplings, quantum spins S would have mean-field and Curie–Weiss temperatures (S + 1)/S times as large as these classical ones.", "With a U the couplings and magnons may still be too strong. Classical spins order too low, which can hide that in the temperature.", "The remaining notes are on the crystal's structure and ground state.", "In our tests on five chlorides and bromides, the gap in r²SCAN with a U was up to 1.5 eV too narrow. We have tested no fluoride, whose gap may be several eV too narrow.", "r²SCAN+U+rVV10 can choose the wrong magnetic order, or give one to a crystal that really has none."], "caution": "Some of these results are doubtful; see the notes after them.", "structure": {"cell": {"a": 6.869, "b": 13.56, "c": 4.599, "beta": 129.04}, "sites": [["Fe", "4e", 0, 0.1854, 0.25], ["Ge", "4e", 0, 0.5884, 0.25], ["F", "8f", 0.1425, 0.3087, 0.6404], ["F", "8f", 0.1839, 0.1095, 0.7094]], "relaxed_in": "r²SCAN+U+rVV10 (U = 2.5 eV on Fe)", "starting_structure": "a calculated one from the Alexandria database"}, "values": {"neel_temperature_K": null, "mean_field_temperature_K": 23, "curie_weiss_temperature_K": 16, "model_keeps_the_order": true, "magnon_bandwidth_meV": 5.7, "fastest_magnon_speed_km_per_s": 0.58, "mean_spins_with_what_they_induce_μB": {"Fe": 4.0}, "chief_couplings": [{"pair": "Fe–Fe", "distance_Å": 3.19, "neighbours": 2, "spins": "parallel", "J_meV": 2.63}, {"pair": "Fe–Fe", "distance_Å": 5.34, "neighbours": 2, "spins": "parallel", "J_meV": -0.05}, {"pair": "Fe–Fe", "distance_Å": 5.49, "neighbours": 2, "spins": "opposed", "J_meV": -0.05}, {"pair": "Fe–Fe", "distance_Å": 5.53, "neighbours": 2, "spins": "half opposed", "J_meV": -0.06}, {"pair": "Fe–Fe", "distance_Å": 6.87, "neighbours": 2, "spins": "opposed", "J_meV": -0.39}]}, "ground_state": {"method": "r²SCAN+U+rVV10", "program": "dft", "energy_above_hull_meV_per_atom": 131, "magnetic_order": "antiferromagnetic"}, "notes_on_the_results": {"notes": ["They are fitted to E = −Σ J e·e over pairs of unit vectors, so a positive J favours parallel spins. There are 6 couplings, out to 6.9 Å, which take in those of longer bonds. Of the couplings, 1 is too small to tell from none, and taken as none. The fit has no separate term for one bond within that reach, at 5.71 Å, so its coupling is either missing or taken in by others. The fit misses the energies by 0.04 meV per spin, where those energies span 6.1 meV per spin.", "All of one atom's couplings add up to: Fe +6.03 meV. In such a sum each counts as positive where it favours this order. In the model, parallel spins lie 0.93 meV per spin above this order, with the structure held.", "In the model this order is stable against every small turn, so no spiral, canting or other order lies lower.", "In a classical Monte Carlo (UppASD) it orders at 4.7 K, against 23 K in mean field. In one direction the order has next to no stiffness, so the Monte Carlo's figure depends much on the shape of the sample that was simulated, and isn't given as a value.", "The magnons are from linear spin-wave theory without anisotropy. The long waves' speed in the slowest direction couldn't be settled."]}, "run_times": {"this_property": ["r²SCAN+U+rVV10 single point, 12 runs (24 atoms, spin-polarised): from 8 s (30 k-points) to 19 s (36 k-points) on 16 vCPUs (AMD EPYC), summing to 2.4 min.", "r²SCAN+U+rVV10 single point, 2 runs (12 atoms, 60 k-points, spin-polarised): 17 to 23 s each on 4 vCPUs (AMD EPYC).", "UppASD, classical Heisenberg Monte Carlo temperature scan with the model's ground state and spin waves (4 spins and 20 couplings per cell, supercells of some thousands of spins): 41 s on 16 vCPUs (AMD EPYC).", "Together these used 53 vCPU-minutes."]}}